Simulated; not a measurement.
{"property": "capture of carriers at a defect's level", "host": "Hf₀.₅Zr₀.₅O₂ in hafnia's polar orthorhombic form, with Hf and Zr in alternate (001) planes", "formula": "HfZrO4", "space_group": "Pc", "defect": "C on a site of O next to Mg on a site of Hf", "symbol": "C_O–Mg_Hf", "level": "(+2/+1)", "lies_on": "site 2 of O's 4 kinds (2 Hf and 1 Zr at a mean 2.11 Å in the crystal)", "series": ["Capture at the levels of C_O–Mg_Hf in Hf₀.₅Zr₀.₅O₂ in hafnia's polar orthorhombic form, with Hf and Zr in alternate (001) planes", "Capture at the (+2/+1) level of C_O in Hf₀.₅Zr₀.₅O₂ in hafnia's polar orthorhombic form, with Hf and Zr in alternate (001) planes, alone and with a neighbouring defect", "Capture at the (+2/+1) level of Mg_Hf in Hf₀.₅Zr₀.₅O₂ in hafnia's polar orthorhombic form, with Hf and Zr in alternate (001) planes, alone and with a neighbouring defect"], "method": "Every value is calculated by DFT, and not measured, in our plane-wave PAW DFT code. Each is under its method's name: the screened hybrid HSE06; DD-r²SCAN, which is r²SCAN with a share of 1/ε∞ = 0.205 of unscreened exact exchange; the middle-range hybrid HISS; or plain r²SCAN, whose gap is too narrow. The cell has 144 sites, on r²SCAN's lattice, with one mean-value k-point and smooth cutoffs centred on 510 eV (HSE06 and HISS) and 540 eV (DD-r²SCAN and r²SCAN). Each charge's start came from a search of many sites, shapes and spins in r²SCAN and HSE06, on an earlier build. HSE06 relaxed those starts. To find two states that a downhill path joins, one charge's structure is then given the other charge and relaxed. Each method relaxed both states at those spins, and followed each along the line through the minima, with closed shells kept unpolarised. Lower electronic states were searched for at both minima's structures, and not at the other points. The points take a looser SCF tolerance than the default, which moved a test's energy by under 0.2 meV. Where the carrier leaves its orbital on the defect, the difference of the two curves is extended as a straight line. Levels have Kumagai and Oba's correction (Phys. Rev. B 89, 195205), and count from that method's own band edges. The ions beyond the cell are added, as a second vibration that a point charge displaces, to the relaxation energies, Huang–Rhys factors, light, barriers and cross-sections. Cross-sections follow Alkauskas, Yan and Van de Walle (Phys. Rev. B 90, 075202), on each method's anharmonic curves. All take HSE06's electron–phonon coupling with the bands within 26 meV of the edge, uncorrected for the cell's charge, and a point charge's Sommerfeld factor at HSE06's harmonic mean mass. That analysis is by our own code. There is no spin–orbit coupling, dispersion term, vibrational entropy or narrowing of the gap by vibrations.", "lab_check": {"result": "This kind missed most of the marks that were set before it was compared with measurements. Only its levels passed. The figures are HSE06's, mostly for Si, Ge and GaN, and no gate oxide or silicon nitride was checked.", "levels": "Passed in HSE06 and DD-r²SCAN, and missed in the other two. 55 of 57 were found, and missed by 0.13 eV on average (10% of the gap), and by up to 0.67. DD-r²SCAN's missed by 0.13, HISS's by 0.18 and r²SCAN's by 0.28. Differences within a host missed by 0.14 eV, which is 90% of their mean size, though those over 0.2 eV had the right sign in 93% of pairs. The only three in oxides (Ga₂O₃ and ZnO) were all about 0.4 eV too shallow (34 to 71% of their depth). HSE06's gaps of GaN and AlN are 8% too narrow, and the other hybrids' 5 to 16% too wide. Oxides' gaps may be further off.", "relaxation_energies": "Missed. 20 were too large by 0.17 eV on average (53% of the measured mean), as an offset and not a factor, and the other hybrids' were larger still. In GaN about 0.07 eV of that comes from how the measured ones are defined. Changes within a host were good to 28%, and those over 0.1 eV had the right sign in 96% of pairs. Ten phonon energies were 37% too low, largely as they leave out the ions beyond the cell.", "light": "Missed. All 16 energies were too low, by 0.45 eV on average (17%; DD-r²SCAN's missed by 12% and HISS's by 11%) and by up to 1.3 in ZnO, though changes over 0.2 eV within a host all had the right sign. Ten widths in GaN were within 11% on average, but their order was unreliable.", "cross_sections": "Missed badly. 30 of 44 got a value. The 16 that release under three times their relaxation energy were off by a median factor of 10, and by up to 10⁵. The other 14 were off by a median factor of about 6,000, and by up to 10¹⁰ or more, nearly all too low, as were all 7 at attractive centres.", "barriers": "Missed. The cross-sections' own had a value for only 11, which missed by 0.02 eV on average, or as much as their size. Of the 16 classical barriers on the curves, 8 were under 0.1 eV, and the rest were 0.12 to 2.3 eV. So a high barrier or a small cross-section here doesn't show that the real capture is slow."}, "known_error": "A random sample, of 69 levels of 25 defects, was repeated in HSE06 in a cell about twice as large, at one k-point. In gaps over 2 eV the levels moved by 0.3% of the gap on average, the relaxation energies by 1.5% of their mean and the barriers by 5% of theirs. In narrower gaps those were 1.3%, 7% and 27%, the last mostly in a few cases. Cross-sections typically moved under twofold, but at worst by over 10⁵ (in Ge). By the later, fuller set of those repeats, about one in nine distances between the minima, and one in seven Huang–Rhys factors, moved by 10% or more. Searching 26 crossings in all coordinates changed their barriers by about 20% of their mean, and lowered 5 by over 0.1 eV. In a small cell, VASP's HSE06 repeated 172 sums of the two relaxation energies to 0.3% of their mean in the wider gaps, and to 0.5% in the narrower. In one more it ended in another electronic state, and was 55% higher. A barrier that rests on an extended curve is rough. Searching 61 defects again, with three times the random moves, found a lower state at 7 of their 183 stable charges (4%).", "definitions": "Q is the mass-weighted distance along the straight line from the higher charge's minimum (x = 0) to the lower's (x = 1). A charge's relaxation energy is its energy at the other's structure above its own minimum. Its phonon energy is from the cell's curvature along Q about that minimum, and its Huang–Rhys factor counts the phonons in its relaxation. A barrier on the curves is the least classical energy at which the two states meet, with the carrier at its band's edge. Tunnelling or a crossing off the line can make a real activation energy far lower, and a repulsive centre's field adds to it. Marcus's is (released − λ)²/4λ, for the mean relaxation energy λ, where the two are within twofold. A capture is inverted if it releases more than the final charge's relaxation energy. Light's energies are vertical ones, between the level and that band's edge. They're given where they lie in the gap and both charges keep the carrier on the defect, and don't show that it glows. A width is at half height, for a Gaussian. It takes one vibration along the line for all those in the cell, and so is narrower than they would give wherever soft and stiff ones both take part. A cross-section is for direct capture by many phonons alone, into one final structure, and is the coefficient over √(3kT/m), with the density-of-states mass. It leaves out capture through excited or hydrogen-like states, other vibrations, Auger capture and light, so a real one can be far larger. The carrier is taken to be in its band, though many oxides trap holes by themselves. A host's atom between the sites, with an empty site beside it, has sometimes just swung aside by about 1 Å, with its bonds whole. A small v is a vacancy.", "notes_with_values_in_HSE06_unless_they_name_another_method": ["In this host HSE06 traps a hole with no defect, about 0.35 eV from its band's edge. So a defect binds one only by as much as its level is deeper than that.", "Some of these results are doubtful; see the notes after them."], "band_gap_eV": {"HSE06": 5.62, "DD-r²SCAN": 6.33, "HISS": 6.49, "r²SCAN": 4.47}, "level_above_valence_band_eV": {"HSE06": 3.65, "DD-r²SCAN": 3.93, "HISS": 4.23, "r²SCAN": 2.75}, "distance_between_the_minima_u½Å": {"HSE06": 2.24, "DD-r²SCAN": 2.26, "HISS": 2.29, "r²SCAN": 2.19}, "longest_move_of_an_atom_Å": {"HSE06": 0.17, "DD-r²SCAN": 0.18, "HISS": 0.19, "r²SCAN": 0.16}, "part_of_each_relaxation_energy_from_ions_beyond_the_cell_eV": 0.29, "states": [{"charge": 2, "net_spin_μB": 0, "structure_in_HSE06": "One Mg lies 0.59 Å from a 7-fold site of Hf, with 6 O at 1.92 to 2.30 Å and 1 C at 2.36 Å. One C lies between the sites, with 2 O at 1.28 to 1.31 Å, 1 Hf at 2.33 Å and 1 Mg at 2.36 Å. A 3-fold site of O is empty, 2.59 Å from the Mg and 1.42 Å from the C. Those two atoms are 2.36 Å apart. Of the host's other atoms, these have drawn apart: Hf–O from 2.14 to 2.91 Å.", "relaxation_energy_eV": {"HSE06": 1.33, "DD-r²SCAN": 1.41, "HISS": 1.49, "r²SCAN": 1.24}, "phonon_energy_meV": {"HSE06": 41, "DD-r²SCAN": 43, "HISS": 43, "r²SCAN": 41}, "Huang_Rhys_factor": {"HSE06": 29.0, "DD-r²SCAN": 30.0, "HISS": 31.0, "r²SCAN": 27.0}}, {"charge": 1, "net_spin_μB": 1, "structure_in_HSE06": "One Mg lies 0.49 Å from a 7-fold site of Hf, with 6 O at 1.95 to 2.31 Å and 1 C at 2.23 Å. One C lies between the sites, with 2 O at 1.38 to 1.40 Å, 1 Mg at 2.23 Å and 1 Hf at 2.26 Å. A 3-fold site of O is empty, 2.51 Å from the Mg and 1.35 Å from the C. Those two atoms are 2.23 Å apart.", "relaxation_energy_eV": {"HSE06": 1.12, "DD-r²SCAN": 1.2, "HISS": 1.27, "r²SCAN": 1.05}, "phonon_energy_meV": {"HSE06": 39, "DD-r²SCAN": 41, "HISS": 42, "r²SCAN": 39}, "Huang_Rhys_factor": {"HSE06": 25.0, "DD-r²SCAN": 26.0, "HISS": 27.0, "r²SCAN": 23.0}}], "electron_capture": {"reaction": "C_O–Mg_Hf(+2) + e⁻ → C_O–Mg_Hf(+1)", "centre": "attractive", "energy_released_eV": {"HSE06": 1.96, "DD-r²SCAN": 2.4, "HISS": 2.27, "r²SCAN": 1.72}, "barrier_rests_on_an_extended_curve_in": "DD-r²SCAN and HISS", "Marcus's_barrier_eV": {"HSE06": 0.11, "DD-r²SCAN": 0.23, "HISS": 0.14, "r²SCAN": 0.07}, "emitted_light_eV": {"HSE06": 0.85, "DD-r²SCAN": 1.2, "HISS": 1.0, "r²SCAN": 0.66}, "its_width_at_0_K_eV": {"HSE06": 0.51, "DD-r²SCAN": 0.53, "HISS": 0.54, "r²SCAN": 0.5}, "absorbed_light_that_frees_the_carrier_eV": {"HSE06": 3.29, "DD-r²SCAN": 3.82, "HISS": 3.76, "r²SCAN": 2.96}, "doubts_on_the_cross_section": "With the coupling at C_O–Mg_Hf(+2) instead, HSE06 gives 4.3e-17 cm². An attractive centre often captures much faster through its hydrogen-like states. A value over 2.4e-14 cm² passes what s-wave scattering allows at 300 K, so it only shows that the capture is very fast.", "direct_multiphonon_cross_section_at_300_K_cm²": {"HSE06": 5.7e-15, "DD-r²SCAN": 7.6e-17, "HISS": 1.5e-15, "r²SCAN": 3e-14}, "its_range_among_the_hybrids_in_decades": 1.9, "in_HSE06": {"coupling_eV_per_u½Å": 0.054, "coupling_taken_at": "C_O–Mg_Hf(+1)", "Sommerfeld_factor_at_300_K": 18.0, "coefficient_at_300_K_cm³_per_s": 5e-08, "cross_section_cm²": {"150 K": 5.6e-15, "450 K": 8.5e-15}, "its_activation_energy_near_300_K_eV": 0.02}}, "hole_capture": {"reaction": "C_O–Mg_Hf(+1) + h⁺ → C_O–Mg_Hf(+2)", "centre": "repulsive", "energy_released_eV": {"HSE06": 3.65, "DD-r²SCAN": 3.93, "HISS": 4.23, "r²SCAN": 2.75}, "Marcus's_barrier_eV": {"HSE06": 1.21, "DD-r²SCAN": 1.32, "HISS": 1.47, "r²SCAN": 0.56}, "emitted_light_eV": {"HSE06": 2.33, "DD-r²SCAN": 2.51, "HISS": 2.74, "r²SCAN": 1.51}, "its_width_at_0_K_eV": {"HSE06": 0.62, "DD-r²SCAN": 0.64, "HISS": 0.66, "r²SCAN": 0.6}, "absorbed_light_that_frees_the_carrier_eV": {"HSE06": 4.77, "DD-r²SCAN": 5.13, "HISS": 5.5, "r²SCAN": 3.8}, "direct_multiphonon_cross_section_at_300_K_cm²": {"HSE06": "under 1e-24", "DD-r²SCAN": "under 1e-24", "HISS": "under 1e-24", "r²SCAN": 1.9e-20}, "in_HSE06": {"coupling_eV_per_u½Å": 0.046, "coupling_taken_at": "C_O–Mg_Hf(+2)", "Sommerfeld_factor_at_300_K": 0.016}}, "agreement_between_methods": {"the_level_lies": {"in the gap's upper half": "HSE06, DD-r²SCAN, HISS and r²SCAN"}, "the_lower_barrier_on_the_curves_is": {"the electron's": "HSE06, DD-r²SCAN, HISS and r²SCAN"}, "the_electron's_capture_is": {"inverted": "HSE06, DD-r²SCAN, HISS and r²SCAN"}, "the_hole's_capture_is": {"inverted": "HSE06, DD-r²SCAN, HISS and r²SCAN"}, "range_of_λ_among_the_hybrids_as_percent_of_its_mean": 12}, "atoms_in_HSE06": {"orbital_that_takes_the_carrier": "By Löwdin's projections at x = 0.5 and one k-point, which can make like atoms differ, it has 43% on C1 (mostly p), 12% on O1 (mostly p), 10% on Hf1 (mostly d), 8% on O2 (mostly p) and 5% on Zr1 (mostly d), and 2% on the half of the atoms that is furthest from the defect.", "bonds_and_near_distances_that_change_most_Å_from_+2_to_+1": ["Hf2–O1 2.912 → 2.670", "Zr2–O2 2.295 → 2.168", "Mg1–C1 2.357 → 2.230", "O2–C1 1.309 → 1.404", "O1–C1 1.285 → 1.375", "Hf1–C1 2.335 → 2.261"], "columns": "atom | place at x = 0, in Å from the defect's middle | move to x = 1, in Å | moments at x = 0 and 1, in μB | Bader charges likewise", "nearest_atoms": ["Mg1 | -0.97 -1.24 0.17 | 0.03 0.10 -0.01 | 0.00 0.04 | 1.75 1.76", "C1 | 0.02 0.89 0.37 | 0.03 -0.04 -0.06 | 0.00 0.44 | 1.15 0.49", "O1 | -0.99 0.81 -0.41 | -0.14 0.10 0.03 | 0.00 0.13 | -1.36 -1.34", "O2 | -0.23 0.43 1.57 | 0.01 0.04 0.07 | 0.00 0.10 | -1.35 -1.31", "O3 | -2.25 -1.74 1.51 | 0.01 0.01 -0.02 | 0.00 0.00 | -1.43 -1.43", "O4 | 0.35 -1.93 -1.14 | -0.01 -0.06 -0.01 | 0.00 0.01 | -1.46 -1.45", "O5 | -2.44 -1.75 -1.12 | 0.01 0.00 -0.01 | 0.00 0.00 | -1.42 -1.41", "O6 | 0.46 -2.05 1.47 | -0.01 -0.01 -0.01 | 0.00 0.00 | -1.42 -1.41", "Hf1 | 1.95 2.19 0.24 | -0.05 -0.04 0.00 | 0.00 0.09 | 2.70 2.68", "Zr1 | 1.58 -0.80 -2.52 | -0.02 0.01 0.03 | 0.00 0.03 | 2.72 2.71", "O7 | 0.46 3.08 1.49 | 0.03 0.06 0.01 | 0.00 0.02 | -1.37 -1.37", "O8 | 3.40 0.96 -0.59 | 0.04 0.01 0.01 | 0.00 0.01 | -1.39 -1.39", "O9 | 0.32 3.01 -1.10 | -0.01 0.03 0.00 | 0.00 0.01 | -1.39 -1.38", "Zr2 | -1.18 2.13 2.78 | 0.04 -0.04 -0.03 | 0.00 0.02 | 2.74 2.75", "O10 | -2.34 3.15 -1.06 | -0.01 0.08 -0.01 | 0.00 0.01 | -1.40 -1.40", "Hf2 | -3.53 2.06 0.28 | 0.07 -0.02 -0.01 | 0.00 0.01 | 2.76 2.76"]}, "curves_in_HSE06": {"columns": "x | Q in u½Å | the cell's energy in eV above its own minimum, of C_O–Mg_Hf(+2) | of C_O–Mg_Hf(+1). Brackets mark a point that the curve leaves out, as one charge's electrons are changing their state there or before it, and a dash one that wasn't obtained.", "points": ["-1.67 | -3.76 | 2.587 | –", "-1.21 | -2.71 | 1.388 | –", "-0.78 | -1.75 | 0.591 | (2.266)", "-0.37 | -0.83 | 0.136 | 1.463", "0.00 | 0.00 | 0.000 | 0.832", "0.25 | 0.56 | 0.064 | 0.486", "0.50 | 1.12 | 0.258 | 0.223", "0.75 | 1.68 | 0.584 | 0.057", "1.00 | 2.24 | 1.041 | 0.000", "1.39 | 3.13 | 2.019 | 0.149", "1.79 | 4.01 | 3.296 | 0.607", "2.19 | 4.91 | 4.862 | 1.404", "2.61 | 5.85 | 6.692 | 2.603"]}, "host_crystal": {"primitive_cell_Å": ["0.0000 5.0511 0.0000", "-0.0077 0.0000 5.0781", "5.2654 0.0000 -0.0080"], "supercell_matrix": [[-2, 1, -1], [1, -2, -1], [-1, -2, 1]], "nearest_image_Å": 12.5, "means_over_directions_in_r²SCAN": {"optical_permittivity": 4.88, "static_permittivity": 23.6, "mean_longitudinal_optical_phonon_meV": 83}, "masses_of_one_band_and_valley_in_HSE06": {"electron": {"density_of_states": 1.8, "harmonic_mean": 1.8}, "hole": {"density_of_states": 2.5, "harmonic_mean": 1.7}}}, "notes_on_the_results": {"notes_with_values_in_HSE06_unless_they_name_another_method": ["In C_O–Mg_Hf(+2), C has left its site.", "In C_O–Mg_Hf(+1), C has left its site.", "C_O–Mg_Hf(+1) is never the lowest charge (a negative U), by at least 0.00 eV: +2 and -1 are equal at 3.65 eV from the valence band's edge."]}, "run_times": ["HSE06 relaxation and search for lower electronic states in our DFT code, 3 runs (144 atoms): 28 to 34 s each on one H100.", "HSE06 in our DFT code: both charges' relaxations, the points of both curves, and the searches for lower electronic states (144 atoms): 197 s on one H100.", "HSE06 relaxation of the perfect supercell, and band edges in the primitive cell, in our DFT code (144 atoms): 24 s on one H200.", "HSE06 electron–phonon couplings with the band edges in our DFT code (144 atoms): 143 s on one H100.", "DD-r²SCAN in our DFT code: both charges' relaxations, the points of both curves, and the searches for lower electronic states (144 atoms): 244 s on one H100.", "DD-r²SCAN relaxation of the perfect supercell, and band edges in the primitive cell, in our DFT code (144 atoms): 24 s on one H200.", "HISS in our DFT code: both charges' relaxations, the points of both curves, and the searches for lower electronic states (144 atoms): 268 s on one H100.", "HISS relaxation of the perfect supercell, and band edges in the primitive cell, in our DFT code (144 atoms): 34 s on one H200.", "r²SCAN in our DFT code: both charges' relaxations, the points of both curves, and the searches for lower electronic states (144 atoms): 1,022 s on 32 vCPUs (Intel Xeon 6975P-C).", "r²SCAN relaxation of the perfect supercell, and band edges in the primitive cell, in our DFT code (144 atoms): 17 s on 32 vCPUs (AMD EPYC)."]}